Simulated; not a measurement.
{"formula": "NaAg2ICl8", "space_group": "P2/m", "property": "Bader charges", "method": {"name": "r²SCAN+rVV10, with Bader's analysis of the density", "program": "our DFT code", "known_error": "In our tests on over 100 crystals, our DFT code's and VASP's mean charges of an element differed by 0.01 e in the median, and by about 0.3 e at most, in perchlorates, where our DFT code's match a calculation with all the electrons."}, "notes": ["Sites are numbered by element in the order of the structure's list, and are given only where an element's atoms differ by 0.05 e or more.", "A Bader charge is not an oxidation state: in a salt it's usually smaller, and in an alloy it also counts how the atoms share the space.", "Our own script averages the atoms' charges, and gives any maximum of the density on a bond between two like atoms of a non-metal or metalloid to those atoms.", "The values leave out spin–orbit coupling.", "The remaining notes are on the crystal's structure and ground state.", "Without a U, the gap in r²SCAN+rVV10 of a compound with moments on an open d shell can be several times too narrow.", "r²SCAN+rVV10 can choose the wrong magnetic order, or give one to a crystal that really has none."], "caution": "The crystal's structure or ground state is in some doubt; see the notes after the results.", "structure": {"cell": {"a": 6.899, "b": 7.367, "c": 6.59, "beta": 105}, "sites": [["Na", "1a", 0, 0, 0], ["Ag", "2l", 0.5, 0.2523, 0.5], ["I", "1b", 0, 0.5, 0], ["Cl", "2m", 0.2735, 0, 0.54], ["Cl", "2n", 0.28, 0.5, 0.5575], ["Cl", "4o", 0.2699, 0.2622, 0.0412]], "relaxed_in": "r²SCAN+rVV10", "starting_structure": "a calculated one from the Alexandria database"}, "values": {"mean_charges_e": {"Na": 0.89, "Ag": 0.84, "I": 1.18, "Cl": -0.47}, "charges_of_unlike_sites_e": {"Cl1": -0.46, "Cl2": -0.42, "Cl3": -0.5}, "mean_basin_volumes_Å3": {"Na": 10.1, "Ag": 17.6, "I": 26.6, "Cl": 30.6}}, "ground_state": {"method": "r²SCAN+rVV10", "program": "our DFT code", "energy_above_hull_meV_per_atom": 37, "magnetic_order": "antiferromagnetic"}, "notes_on_the_results": {"notes": ["The basins leave out 2% of the cell, where the density is under 0.001 electrons per bohr³.", "The remaining notes are on the crystal's structure and ground state.", "The crystal's relaxation moved far from the starting structure."]}, "run_times": {"this_property": ["Our DFT code, r²SCAN+rVV10 single point with Bader charges (24 atoms, 72 k-points, spin-polarised): 87 s on 16 vCPUs (Intel Xeon)."]}}